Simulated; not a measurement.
{"formula": "LaMg9Ag3", "space_group": "C2/m", "property": "plasma frequency and Fermi velocity", "method": {"name": "r²SCAN", "program": "The DFT code and BoltzTraP2 26.3.1", "known_error": "In our tests on 28 metals, its plasma frequencies missed the measured ones by 13% in the median and were mostly too high, most of all in the magnets Fe and FeSn, at 1.7 and 2.6 times the measured."}, "notes": ["BoltzTraP2 interpolated the bands from 13057 irreducible k-points. The sums over the Fermi surface are at 300 K, without spin–orbit coupling. The plasma frequency is Drude's, unscreened. All electrons are taken to have one mean free path λ, which isn't calculated. Correlations that make electrons heavier are left out."], "values": {"plasma_frequency_eV": 3.93, "rms_fermi_velocity_1e5_m_per_s": 5.15, "resistivity_times_mean_free_path_1e-16_ohm_m2": 18.2, "lowest_plasma_frequency_eV": 3.61, "highest_plasma_frequency_eV": 4.33, "resistivity_times_mean_free_path_along_best_axis_1e-16_ohm_m2": 16.7, "resistivity_times_mean_free_path_along_worst_axis_1e-16_ohm_m2": 19.6}, "structure": {"cell": {"a": 5.605, "b": 14.373, "c": 7.463, "beta": 109.37}, "sites": [["La", "2a", 0, 0, 0], ["Mg", "2c", 0, 0, 0.5], ["Mg", "8j", 0.0955, 0.3896, 0.214], ["Mg", "8j", 0.1621, 0.1781, 0.3411], ["Ag", "2d", 0, 0.5, 0.5], ["Ag", "4e", 0.25, 0.25, 0]], "relaxed_in": "r²SCAN", "starting_structure": "a calculated one from the Alexandria database"}, "ground_state": {"method": "r²SCAN", "program": "dft", "energy_above_hull_meV_per_atom": 0, "magnetic_order": "none"}, "notes_on_the_results": {"notes": ["The plasma frequency is 4.33 eV at 16° from a, 3.82 at 16° from the normal to the ab plane and 3.61 along b, with a root mean square of 3.93. On their own k-mesh, these sums have 0.49 states per eV and atom at the Fermi level.", "The resistivity times λ is 16.7 × 10⁻¹⁶ Ω m² at 19° from [10−1], 18.5 along [101] and 19.6 along b, with a harmonic mean of 18.2."]}, "run_times": {"this_property": ["r²SCAN single point with band energies, 24 runs (13 atoms, 192 k-points): from 13 s (bands at 223 k-points) to 61 s (bands at 1,306 k-points) on 16 vCPUs, summing to 15 min.", "BoltzTraP2, band interpolation and Boltzmann transport, 4 runs (13 atoms): from 3 s (7 bands, 97 irreducible k-points) to 19 s (8 bands, 1,646 irreducible k-points) on 4 vCPUs (AMD EPYC), summing to 33 s.", "BoltzTraP2, band interpolation and Boltzmann transport, 2 runs (13 atoms, 8 bands): 68 s (4,599 irreducible k-points) and 17 min (13,057 irreducible k-points) on 32 vCPUs (AMD EPYC).", "Together these used 13 vCPU-hours."]}}